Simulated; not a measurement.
{"formula": "NaGaOS", "space_group": "Pmc2_1", "property": "relaxed structure and formation energy", "method": {"name": "r²SCAN", "program": "dft", "known_error": "On compounds other than oxides and halides in our tests, it missed measured formation enthalpies by 0.06 eV per atom and volumes by 1.6% on average. Its competing phases and elements may have used any of our builds. Put on one zero, their energies agreed within 0.13 meV per atom in nine of ten, but about one magnetic run in fifty ended in another state."}, "notes": ["A learned potential took the relaxation's first steps, and DFT finished it. No distortion of lower symmetry was looked for, except any that an order of spins or orbitals brings, so the crystal may be unstable against one.", "The hull is built from a list of measured and predicted phases of these elements, in the same method. Most of those were relaxed by a learned potential and then loosely by DFT, which in a few left the potential's cell as it was.", "Our list of phases has no other structure of this formula, so none was compared.", "The gap in r²SCAN is typically 20 to 30% too narrow, by our tests."], "values": {"formation_energy_eV_per_atom": -1.612, "energy_above_hull_meV_per_atom": 0, "cohesive_energy_eV_per_atom": 4.04, "band_gap_eV": 3.35, "gap_is_direct": false, "least_direct_gap_eV": 3.47, "density_g_per_cm3": 3.21, "volume_Å3_per_atom": 18.23, "magnetic_order": "none", "dimensions_of_bonding": 3, "is_polar": true, "nearest_neighbours_Å": {"Ga–O": 1.83, "Ga–S": 2.29, "Na–O": 2.35}, "neighbours": {"Na": "2 O at 2.35 Å (102° apart) and 3 S (1 at 2.74, 1 at 2.85 and 1 at 2.89 Å) [distorted NaO₂S₃ trigonal bipyramid]", "Ga": "2 O at 1.83 and 1.86 Å (117° apart) and 2 S at 2.29 Å [GaO₂S₂ tetrahedron, angles 105 to 117°]", "O": "2 Ga at 1.83 and 1.86 Å (125° apart) and 2 Na at 2.35 Å", "S": "2 Ga at 2.29 Å (106° apart) and 3 Na (1 at 2.74, 1 at 2.85 and 1 at 2.89 Å)"}, "shortest_distances_of_other_pairs_Å": {"Na–Ga": 3.22, "Ga–Ga": 3.28, "Na–Na": 3.66}, "lowest_mixture_of_other_formulas": [{"formula": "Na4Ga2S5", "space_group": "P2_1/c", "share_of_atoms": 0.55, "formation_energy_eV_per_atom": -1.207, "structure_is_from": "the Materials Project"}, {"formula": "Ga2O3", "space_group": "C2/m", "share_of_atoms": 0.25, "formation_energy_eV_per_atom": -2.087, "structure_is_from": "the Materials Project"}, {"formula": "NaGaO2", "space_group": "Pna2_1", "share_of_atoms": 0.2, "formation_energy_eV_per_atom": -2.06, "structure_is_from": "the Materials Project"}], "energy_above_that_mixture_meV_per_atom": -14}, "structure": {"cell": {"a": 3.657, "b": 7.138, "c": 5.587}, "sites": [["Na", "2a", 0, 0.2047, 0], ["Ga", "2b", 0.5, 0.3802, 0.4172], ["O", "2b", 0.5, 0.3993, 0.0852], ["S", "2a", 0, 0.2003, 0.5093]], "relaxed_in": "r²SCAN", "before_relaxation": {"source": "a calculated one from the Open Quantum Materials Database", "space_group": "Pmc2_1", "cell": {"a": 3.659, "b": 7.092, "c": 5.609}, "sites": [["Na", "2a", 0, 0.2043, 0], ["Ga", "2b", 0.5, 0.3775, 0.4211], ["O", "2b", 0.5, 0.397, 0.0871], ["S", "2a", 0, 0.1949, 0.5125]]}}, "notes_on_the_results": {"notes": ["Through its 2 O and 3 S, Na shares edges with 2 Na and 2 Ga, and corners with 4 Na (Na–O/S–Na 102 to 179°) and 6 Ga. Through its 2 O and 2 S, Ga shares edges with 2 Na, and corners with 6 Na and 4 Ga (Ga–O/S–Ga 106 to 125°).", "The formation energy is relative to bcc Na, α-Ga, O₂ molecules and orthorhombic S₈.", "The relaxed crystal is itself among the listed phases, one from OQMD.", "No moments survive from a start with parallel spins.", "The band gap is indirect, from a point near k = (0.5, 0, 0.39) to Γ. The least direct gap lies at Γ. Here k is in the reciprocal axes of the conventional cell."]}, "run_times": {"relaxation_and_ground_state": ["The learned potential PET-MAD, first guess at the structure, which DFT may not use (8 atoms): 9 s on 4 vCPUs (AMD EPYC).", "r²SCAN single point, 2 runs (8 atoms): 12 s (280 k-points) and 13 s (72 k-points, spin-polarised) on 4 vCPUs.", "r²SCAN relaxation (8 atoms, 72 k-points, 5 steps): 9 s on 4 vCPUs (AMD EPYC 9R45).", "r²SCAN single point with band energies, 2 runs (8 atoms, 60 k-points): 6 s (bands at 12 k-points) and 9 s (bands at 96 k-points) on 4 vCPUs (Intel Xeon).", "Together these used 3.9 vCPU-minutes."]}}